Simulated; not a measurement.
{"formula": "Sr6As3O2", "space_group": "I4/mmm", "property": "relaxed structure and formation energy", "method": {"name": "r²SCAN+rVV10", "program": "dft"}, "notes": ["A learned potential took the relaxation's first steps, and DFT finished it. No distortion of lower symmetry was looked for, except any that an order of spins or orbitals brings, so the crystal may be unstable against one.", "The hull is built from a list of measured and predicted phases of these elements, in the same method. Most of those were relaxed by a learned potential and then loosely by DFT, which in a few left the potential's cell as it was.", "The states at the Fermi level are averaged over about 0.1 eV.", "A label such as Sr1 counts that element's sites, in the structure's order.", "The formation energy is relative to fcc Sr (ferromagnetic in r²SCAN+rVV10, unlike the real metal; the moments lower that metal by about 8 meV per Sr atom), grey As and O₂ molecules.", "Our list of phases has no other structure of this formula, so none was compared."], "structure": {"cell": {"a": 4.872, "c": 24.787}, "sites": [["Sr", "4e", 0, 0, 0.302], ["Sr", "8g", 0, 0.5, 0.083], ["As", "2a", 0, 0, 0], ["As", "4e", 0, 0, 0.1737], ["O", "4e", 0, 0, 0.3984]], "relaxed_in": "r²SCAN+rVV10", "before_relaxation": {"source": "a calculated one from the Alexandria database", "space_group": "I4/mmm", "cell": {"a": 4.928, "c": 25.036}, "sites": [["Sr", "4e", 0, 0, 0.302], ["Sr", "8g", 0, 0.5, 0.0831], ["As", "2a", 0, 0, 0], ["As", "4e", 0, 0, 0.1738], ["O", "4e", 0, 0, 0.3982]]}}, "values": {"formation_energy_eV_per_atom": -1.914, "energy_above_hull_meV_per_atom": 72, "cohesive_energy_eV_per_atom": 4.33, "band_gap_eV": 0.0, "states_at_fermi_level_per_eV_per_atom": 0.5, "unenhanced_sommerfeld_coefficient_mJ_per_K2_per_mol_of_atoms": 1.18, "density_g_per_cm3": 4.42, "volume_Å3_per_atom": 26.74, "magnetic_order": "none", "dimensions_of_bonding": 3, "is_polar": false, "nearest_neighbours_Å": {"Sr–O": 2.39, "Sr–As": 3.18}, "neighbours": {"Sr1": "1 O at 2.39 Å and 5 As (1 at 3.18 and 4 at 3.50 Å) [SrOAs₅ octahedron, uneven bonds, angles 80 to 100°]", "Sr2": "2 O at 2.48 Å (159° apart) and 4 As (2 at 3.19 and 2 at 3.31 Å) [SrO₂As₄ octahedron, angles 83 to 100°]", "As1": "8 Sr at 3.19 Å", "As2": "9 Sr (1 at 3.18, 4 at 3.31 and 4 at 3.50 Å)", "O": "5 Sr (1 at 2.39 and 4 at 2.48 Å)"}, "shortest_distances_of_other_pairs_Å": {"Sr–Sr": 3.44}, "lowest_mixture_of_other_formulas": [{"formula": "Sr4As2O", "space_group": "I4/mmm", "share_of_atoms": 0.636, "formation_energy_eV_per_atom": -1.882, "structure_is_from": "the Materials Project"}, {"formula": "SrAs", "space_group": "P-62m", "share_of_atoms": 0.182, "formation_energy_eV_per_atom": -1.297, "structure_is_from": "the Materials Project"}, {"formula": "SrO", "space_group": "Fm-3m", "share_of_atoms": 0.182, "formation_energy_eV_per_atom": -3.043, "structure_is_from": "the Materials Project"}], "energy_above_that_mixture_meV_per_atom": 72}, "notes_on_the_results": {"notes": ["Through its 5 As and 1 O, Sr1 shares faces with 4 Sr, edges with 8 Sr, and corners with 16 Sr (Sr–As–Sr 129 to 160°). Through its 4 As and 2 O, Sr2 shares faces with 6 Sr, edges with 3 Sr, and corners with 14 Sr (Sr–O/As–Sr 115 to 180°).", "The relaxed crystal is itself among the listed phases, one from Alexandria.", "No lower state came from starting with parallel or opposed spins."], "on_the_method": {"known_error": "On compounds with a large volume per atom in our tests, it missed measured formation enthalpies by 0.06 eV per atom and volumes by 1.7% on average. Its competing phases and elements may have used any of our builds. Put on one zero, their energies agreed within 0.13 meV per atom in nine of ten, but about one magnetic run in fifty ended in another state."}}, "run_times": {"relaxation_and_ground_state": ["The learned potential PET-MAD, first guess at the structure, which DFT may not use (11 atoms): 9 s on 4 vCPUs (AMD EPYC).", "r²SCAN+rVV10 single point, 7 runs (11 atoms): from 8 s (144 k-points, light settings) to 30 s (144 k-points, spin-polarised, light settings) on 4 vCPUs (AMD EPYC), summing to 2.3 min.", "r²SCAN+rVV10 single point, 3 runs (22 atoms, 72 k-points, spin-polarised, light settings): 13 to 23 s each on 16 vCPUs (AMD EPYC), summing to 58 s.", "r²SCAN+rVV10 relaxation (11 atoms, 128 k-points, 5 steps): 11 s on 16 vCPUs (AMD EPYC).", "r²SCAN+rVV10 single point with band energies (11 atoms, 144 k-points, bands at 87 k-points): 11 s on 16 vCPUs (AMD EPYC).", "Together these used 31 vCPU-minutes."]}}